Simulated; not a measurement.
{"formula": "Sr4UN4", "space_group": "C2/m", "property": "band gap", "method": {"name": "HSE06, without phonons or spin–orbit coupling, but for the values that name the coupling", "program": "dft", "known_error": "In our tests HSE06 closed several narrow gaps, of up to 0.3 eV, and an optical one of 0.75 eV. A zero can also be false where the real crystal has a lower symmetry."}, "notes": ["The calculation keeps the crystal's symmetry, so it could miss a gap that needs orbitals or charges to order, or atoms to pair.", "The remaining notes are on the crystal's structure and ground state.", "In our tests against measurement, r²SCAN bound U₂N₃ too strongly, by 0.12 to 0.15 eV per atom, though it had UN's formation energy right.", "DFT can miss strong correlation in the 5f bands of uranium, so the real states at the Fermi level may be quite different."], "values": {"band_gap_eV": 0.0, "band_gap_with_spin_orbit_eV": 0.0}, "structure": {"cell": {"a": 12.132, "b": 3.632, "c": 9.874, "beta": 110.9}, "sites": [["Sr", "4i", 0.2226, 0, 0.8333], ["Sr", "4i", 0.4225, 0, 0.6642], ["U", "2a", 0, 0, 0], ["N", "4i", 0.1324, 0, 0.1948], ["N", "4i", 0.4114, 0, 0.0777]], "relaxed_in": "r²SCAN+rVV10", "starting_structure": "a calculated one from the Alexandria database"}, "ground_state": {"method": "r²SCAN+rVV10", "program": "dft", "energy_above_hull_meV_per_atom": 30, "band_gap_eV": 0.0, "band_gap_with_spin_orbit_eV": 0.0, "magnetic_order": "none"}, "notes_on_the_results": {"notes": ["When HSE06 is made self-consistent with spin–orbit coupling, there is still no gap."]}, "run_times": {"this_property": ["HSE06 single point with band energies (9 atoms, 108 k-points, bands at 7 k-points): 3.4 min on 16 vCPUs (Intel Xeon).", "HSE06 single point (9 atoms, 108 k-points): 3.2 min on 16 vCPUs (Intel Xeon).", "r²SCAN+SOC single point with band energies (9 atoms, 144 k-points, with a search for the band edges over many further k-points): 40 s on 16 vCPUs (Intel Xeon).", "HSE06+SOC single point with band energies (9 atoms, 108 k-points, bands at 5 k-points): 74 min on 16 vCPUs (Intel Xeon).", "r²SCAN single point (9 atoms, 54 k-points): 14 s on 4 vCPUs (Intel Xeon).", "r²SCAN single point (9 atoms, 432 k-points): 17 s on 16 vCPUs (Intel Xeon).", "r²SCAN single point with band energies (9 atoms, 288 k-points, bands at 314 k-points): 16 s on 16 vCPUs (Intel Xeon).", "Together these used 22 vCPU-hours."]}}